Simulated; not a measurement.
{"formula": "Pb3Bi2Se2S4", "space_group": "R-3m", "property": "effective masses", "method": {"name": "r²SCAN+rVV10 without spin–orbit coupling or phonons, as the bare bands' conductivity masses, averaged over each edge's carriers at 300 K", "program": "The DFT code and BoltzTraP2 26.3.1", "known_error": "In our tests on two lead chalcogenides, of whose gaps spin–orbit coupling takes much, masses without it were about four times the measured ones or more."}, "notes": ["A carrier's mass is the harmonic mean over directions.", "The distance to the next band is the least at one k-point, among the states within 0.1 eV of the edge.", "Coordinates of k are in the reciprocal axes of the conventional cell.", "The remaining notes are on the crystal's structure and ground state.", "The ground state's two gaps alone don't show whether spin–orbit coupling has inverted the bands.", "Without spin–orbit coupling, the gap in r²SCAN+rVV10 of a compound of Pb, Bi or Po can be far wider than the real one, as it is in PbTe and Bi₂Te₃.", "With spin–orbit coupling a gap in r²SCAN+rVV10 is usually too narrow, unless the bands are inverted, so it needn't be nearer the real one than the gap without."], "caution": "Some of these results are doubtful; see the notes after them.", "structure": {"cell": {"a": 4.149, "c": 59.847}, "sites": [["Pb", "3a", 0, 0, 0], ["Pb", "6c", 0, 0, 0.275], ["Bi", "6c", 0, 0, 0.4507], ["Se", "6c", 0, 0, 0.1902], ["S", "6c", 0, 0, 0.0872], ["S", "6c", 0, 0, 0.3624]], "relaxed_in": "r²SCAN+rVV10", "starting_structure": "a guess, made by putting other elements into another crystal's structure, and relaxing or resizing it with learned potentials"}, "values": {"electron_mass_mₑ": 0.23, "electron_masses_by_direction_mₑ": {"in the ab plane": 0.18, "along c": 0.57}, "electron_density_of_states_mass_mₑ": 0.24, "effective_density_of_conduction_states_at_300_K_per_cm3": 2.9e+18, "conduction_bottom_at": "zone-boundary point k = (0, 0, 1.5)", "distance_to_the_next_conduction_band_eV": 0.33, "hole_mass_mₑ": 0.29, "hole_masses_by_direction_mₑ": {"in the ab plane": 0.25, "along c": 0.41}, "hole_density_of_states_mass_mₑ": 0.28, "effective_density_of_valence_states_at_300_K_per_cm3": 3.7e+18, "valence_top_at": "zone-boundary point k = (0, 0, 1.5)", "distance_to_the_next_valence_band_eV": 0.26}, "ground_state": {"method": "r²SCAN+rVV10", "program": "dft", "energy_above_hull_meV_per_atom": 5, "magnetic_order": "none"}, "notes_on_the_results": {"notes": ["Spin–orbit coupling, which is left out, takes much of HSE06's gap, so the real masses may be far from these, and even several times lighter.", "Spin–orbit coupling may invert these bands, which would make these masses false."]}, "run_times": {"this_property": ["r²SCAN+rVV10 single point with band energies (11 atoms, 100 k-points, bands at 28 k-points): 18 s on 4 vCPUs (Intel Xeon).", "r²SCAN+rVV10 single point with band energies, 5 runs (11 atoms, 100 k-points): from 8 s (bands at 320 k-points) to 37 s (bands at 90 k-points) on 16 vCPUs, summing to 83 s.", "BoltzTraP2, band interpolation and Boltzmann transport (11 atoms, 4 bands, 340 irreducible k-points): 11 s on 4 vCPUs (Intel Xeon).", "Together these used 24 vCPU-minutes."]}}